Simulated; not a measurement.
{"material": "amorphous SiO₂/largely crystalline HfO₂ with an oxide layer of 50% Mg and 50% Tm, at 3.6×10¹⁴ cations/cm²", "family": "thinner and thicker dipole layers between amorphous silica and largely crystalline hafnia", "design": {"dopant": "Mg", "codopant": "Tm", "share": 50, "cations": 4}, "added_cations_1e14_per_cm2": {"Mg": 1.81, "Tm": 1.81}, "method": "Learned potentials made this structure. NEP89 quenched the two films, and PET-MAD relaxed them, and then, with every mass set to 25 u, melted the middle of the stack at 5000 K, held it at 3200 K for 4.5 ps, cooled it to 1400 K in 9 ps and then to 100 K, and relaxed it. r²SCAN in our DFT code at 500 eV (PAW, Γ point, dipole correction) then relaxed it for up to 12 steps, towards 0.12 eV/Å. Atoms tagged 0 stayed where the potentials put them, and those tagged 2 moved as one body. The undoped stacks' and crystalline oxides' values were calculated beforehand in our DFT code, with the same PAW files. A threshold shift is the vacuum step of a blank, which is the same stack with a layer of HfO₂, less this stack's. The learned potential is poor for open 4f shells, so it melted Lu in place of Tm, and only the DFT relaxation tells the two apart. There Tm is trivalent, with its 4f electrons held in the core, so their levels are left out of the gap. The blank's layer has as many cations as this one. What HSE06 adds to the blank is taken from a blank with eight. No cell was tested for whether bonds still join the silica to the hafnia.", "check_against_measurements": "At this dose the method failed its check. With La, Al and Y, mean shifts from the blank were 0.165 V off, where predicting no shift gives 0.166, though the three came out in the measured order. From the stack with no layer, which wasn't the check's zero, they were 0.05 V off. The measured values were interpolated or scaled from other doses, and the other elements and quantities are unchecked at this one. Measured with Mg alone, in other stacks: −0.2 V (Ritzenthaler et al., ICICDT 2015) and −0.5 V (Sato et al., VLSI Symposium 2008), both at unknown doses. No measured shift was compared for Tm.", "limits": "There is no silicon channel, gate metal or fixed charge, and the layer was put at the interface by hand. The potentials have no explicit long-range electrostatics. PET-MAD's energies favour large dipoles more than r²SCAN's do, so it probably exaggerates differences between layers. The slab's free faces can set its gap. The melt's height is fixed by an assumed volume for each oxide, which the added thickness mostly repeats.", "note": "This is one small glass. Its step scatters from glass to glass by 0.6 to 1.2 V, depending on the layer, so only the mean of many is a prediction. A state's shares are as our DFT code divides it among the atoms, and another division would give other shares.", "caution": "Some of these results are doubtful; see the notes after them.", "zero_of_the_shifts": "The blank only adds HfO₂ to HfO₂, which should shift nothing, yet its vacuum step lies 0.21 ± 0.05 V from that of the stack with no layer, for an unknown cause. So the zero of these shifts is unsure by about that much, and those from the blank were mostly more negative than the measured ones.", "threshold_shift_of_all_cells_V": {"mean": -0.26, "standard_error": 0.084, "cells": 127, "mean_from_the_stack_with_no_layer": -0.047}, "r2SCAN": {"vacuum_step_hafnia_less_silica_eV": -2.642, "slab_gap_eV": 2.926, "highest_filled_state_shares": {"Si": 0.04, "O": 0.94, "Hf": 0.0, "Tm": 0.0, "Mg": 0.02}, "lowest_empty_state_shares": {"Si": 0.0, "O": 0.39, "Hf": 0.61, "Tm": 0.0, "Mg": 0.0}, "threshold_shift_V": 1.461, "largest_force_left_eV_per_angstrom": 3.383, "dopants": {"Mg": {"effective_coordination_number": 4.32, "oxygen_bond_angstrom": 1.985, "share_of_its_oxygens_on_Si": 0.44, "share_of_its_oxygens_on_Hf": 0.56}, "Tm": {"effective_coordination_number": 5.83, "oxygen_bond_angstrom": 2.246, "share_of_its_oxygens_on_Si": 0.62, "share_of_its_oxygens_on_Hf": 0.46}}, "Si_O_Si_bridges": 43, "oxygens_on_one_Si": 10, "O_O_bonds": 0}, "structure_from_the_learned_potentials": {"cell_angstrom": [10.5, 10.5, 27.0], "elements": "Si O O O O O O O O O Si Si O Si O O O O O Si O O Si Si Si O O Si O O O O O Si Si Si Si O O O Si O Si O O Si O Si O O O O O O O Si Si O O Si O Si Si O O Si O O O O O Si Hf Hf O Hf Hf O O O Hf O Hf O O O O O O O O O O O Hf Hf O O O O O O O O O O O Hf O O O Hf O Hf Hf O Hf O O Hf O Hf Hf O O Hf O O Hf O O Hf Hf O Hf O O O Hf O Hf O O Hf O Tm O Tm Mg O Mg O O", "tags": "010010000000111110100001100110100011110101010110101010110010011000011110111212122212222222211122112221121221121212111212122211122111212111121221111111111", "positions_angstrom": [[1.001, 0.464, 6.12], [0.534, 8.938, 9.827], [0.733, 9.462, 5.493], [10.414, 1.648, 5.779], [2.051, 8.901, 11.955], [9.079, 9.995, 8.457], [3.467, 5.588, 7.332], [7.79, 6.24, 5.132], [2.524, 7.428, 5.507], [0.857, 7.606, 7.445], [3.625, 1.691, 6.584], [9.263, 5.832, 5.715], [9.951, 2.152, 12.477], [2.626, 10.084, 12.91], [7.022, 4.441, 12.026], [5.664, 8.242, 12.165], [6.897, 9.716, 14.115], [1.061, 4.887, 7.682], [8.093, 2.687, 10.277], [0.24, 6.236, 8.075], [2.949, 3.075, 7.07], [9.174, 3.035, 7.812], [0.988, 7.881, 5.842], [6.613, 8.171, 13.508], [4.228, 1.756, 11.702], [4.939, 6.402, 5.184], [7.831, 2.153, 5.754], [0.053, 0.837, 11.855], [0.197, 6.207, 9.674], [4.55, 7.909, 7.264], [4.783, 1.598, 10.187], [6.599, 3.22, 7.812], [0.977, 0.293, 7.726], [2.572, 4.368, 7.945], [8.161, 4.214, 10.964], [0.096, 10.307, 9.023], [0.251, 5.799, 11.22], [7.311, 9.089, 10.319], [10.41, 6.859, 5.122], [4.005, 0.301, 12.414], [3.802, 6.824, 6.299], [7.931, 4.883, 9.483], [9.294, 2.764, 6.188], [10.334, 4.478, 14.355], [5.089, 1.95, 5.916], [5.798, 8.494, 10.582], [2.953, 4.251, 9.454], [7.906, 3.385, 8.789], [3.001, 2.738, 11.828], [3.947, 0.714, 7.817], [5.509, 2.315, 12.645], [9.305, 6.053, 7.339], [0.226, 0.935, 10.209], [6.349, 5.993, 7.294], [9.458, 4.897, 11.658], [5.814, 3.971, 12.986], [7.565, 9.588, 8.788], [6.233, 4.165, 5.357], [1.502, 5.044, 11.844], [6.339, 5.727, 5.687], [6.504, 0.295, 8.562], [4.951, 0.427, 9.072], [0.514, 8.688, 11.443], [2.498, 0.951, 5.672], [7.126, 8.416, 7.769], [6.422, 2.822, 6.225], [9.533, 4.225, 5.462], [7.847, 7.158, 13.238], [5.66, 7.184, 9.615], [4.543, 4.843, 12.747], [4.712, 9.541, 9.924], [5.906, 7.376, 7.999], [1.38, 1.117, 17.925], [6.75, 3.665, 16.471], [6.545, 3.709, 14.419], [8.532, 7.115, 21.449], [5.169, 6.317, 17.876], [1.528, 8.369, 19.865], [8.53, 9.734, 16.407], [1.531, 0.395, 20.059], [3.281, 9.781, 20.348], [5.03, 8.369, 19.867], [8.568, 6.155, 17.953], [10.284, 5.965, 21.872], [3.281, 3.158, 21.82], [8.531, 5.643, 20.063], [10.281, 8.405, 21.821], [5.029, 3.119, 19.863], [6.777, 3.157, 21.819], [6.78, 8.408, 21.824], [3.282, 0.718, 21.873], [6.646, 10.2, 18.149], [5.086, 10.45, 16.088], [10.012, 9.804, 12.09], [3.281, 4.53, 20.348], [10.281, 9.78, 20.351], [10.253, 4.901, 18.24], [5.057, 4.984, 16.396], [10.282, 3.157, 21.818], [6.78, 0.718, 21.878], [1.531, 3.12, 19.863], [10.13, 7.415, 17.909], [9.943, 7.499, 15.197], [3.282, 5.968, 21.876], [4.614, 8.02, 17.042], [8.53, 8.37, 19.867], [5.033, 0.394, 20.059], [8.448, 0.962, 17.57], [5.935, 7.61, 14.874], [5.03, 5.644, 20.06], [7.047, 7.374, 17.51], [6.78, 9.78, 20.353], [1.383, 10.397, 16.335], [1.532, 7.115, 21.447], [5.053, 1.151, 17.835], [8.438, 5.12, 16.151], [6.526, 8.928, 16.278], [8.53, 0.393, 20.064], [3.323, 5.513, 18.325], [5.032, 1.865, 21.447], [7.82, 1.874, 15.828], [8.531, 1.866, 21.448], [5.03, 7.115, 21.449], [6.779, 5.968, 21.873], [1.633, 4.847, 16.486], [3.2, 9.281, 16.301], [6.821, 2.217, 18.038], [10.282, 0.718, 21.874], [1.532, 1.867, 21.446], [10.257, 10.228, 18.284], [10.255, 2.136, 17.295], [1.431, 6.198, 17.886], [6.779, 4.531, 20.348], [3.056, 2.301, 17.67], [10.282, 4.531, 20.348], [2.957, 9.474, 14.354], [6.828, 4.923, 18.26], [1.854, 7.84, 16.759], [10.423, 8.883, 16.568], [1.534, 5.645, 20.057], [9.103, 6.022, 14.318], [3.277, 8.408, 21.818], [8.53, 3.119, 19.865], [3.333, 3.726, 16.259], [1.485, 0.764, 12.762], [1.218, 3.241, 13.126], [0.029, 7.235, 11.97], [6.227, 1.247, 14.49], [3.314, 4.608, 11.238], [2.505, 2.93, 14.776], [10.372, 3.897, 16.288], [3.305, 10.297, 18.182], [5.108, 2.42, 16.159]]}, "structure_after_r2SCAN": {"cell_angstrom": [10.5, 10.5, 27.0], "elements": "Si O O O O O O O O O Si Si O Si O O O O O Si O O Si Si Si O O Si O O O O O Si Si Si Si O O O Si O Si O O Si O Si O O O O O O O Si Si O O Si O Si Si O O Si O O O O O Si Hf Hf O Hf Hf O O O Hf O Hf O O O O O O O O O O O Hf Hf O O O O O O O O O O O Hf O O O Hf O Hf Hf O Hf O O Hf O Hf Hf O O Hf O O Hf O O Hf Hf O Hf O O O Hf O Hf O O Hf O Tm O Tm Mg O Mg O O", "tags": "010010000000111110100001100110100011110101010110101010110010011000011110111212122212222222211122112221121221121212111212122211122111212111121221111111111", "positions_angstrom": [[1.001, 0.464, 6.12], [0.538, 9.026, 9.784], [0.733, 9.462, 5.493], [10.414, 1.648, 5.779], [1.999, 9.096, 11.866], [9.079, 9.995, 8.457], [3.467, 5.588, 7.332], [7.79, 6.24, 5.132], [2.524, 7.428, 5.507], [0.857, 7.606, 7.445], [3.625, 1.691, 6.584], [9.263, 5.832, 5.715], [9.61, 2.159, 12.446], [2.4, 10.318, 12.857], [7.307, 4.495, 12.18], [5.546, 8.096, 12.123], [6.193, 9.518, 14.208], [1.061, 4.887, 7.682], [8.005, 2.631, 10.268], [0.24, 6.236, 8.075], [2.949, 3.075, 7.07], [9.174, 3.035, 7.812], [0.988, 7.881, 5.842], [6.418, 8.005, 13.513], [4.128, 1.925, 11.725], [4.939, 6.402, 5.184], [7.831, 2.153, 5.754], [-0.169, 0.932, 11.76], [0.243, 6.28, 9.659], [4.55, 7.909, 7.264], [4.728, 1.582, 10.266], [6.599, 3.22, 7.812], [0.977, 0.293, 7.726], [2.572, 4.368, 7.945], [8.286, 4.12, 10.962], [0.066, 10.37, 8.996], [0.281, 5.912, 11.205], [7.27, 9.077, 10.325], [10.41, 6.859, 5.122], [3.927, 0.537, 12.687], [3.802, 6.824, 6.299], [7.972, 4.868, 9.533], [9.294, 2.764, 6.188], [9.727, 4.641, 14.272], [5.089, 1.95, 5.916], [5.752, 8.479, 10.565], [2.912, 4.225, 9.456], [7.906, 3.385, 8.789], [2.926, 2.922, 11.868], [3.947, 0.714, 7.817], [5.432, 2.545, 12.68], [9.305, 6.053, 7.339], [0.07, 1.046, 10.138], [6.349, 5.993, 7.294], [9.742, 4.648, 11.469], [5.844, 4.184, 12.877], [7.565, 9.588, 8.788], [6.233, 4.165, 5.357], [1.568, 5.293, 11.919], [6.339, 5.727, 5.687], [6.504, 0.295, 8.562], [4.945, 0.449, 9.089], [0.458, 8.799, 11.386], [2.498, 0.951, 5.672], [7.126, 8.416, 7.769], [6.422, 2.822, 6.225], [9.533, 4.225, 5.462], [7.916, 7.328, 13.152], [5.622, 7.18, 9.6], [4.735, 5.133, 12.366], [4.686, 9.573, 9.962], [5.906, 7.376, 7.999], [0.666, 1.057, 17.797], [6.076, 3.619, 16.462], [6.401, 4.355, 14.427], [7.866, 7.219, 21.367], [4.525, 6.268, 17.793], [0.862, 8.473, 19.782], [7.848, 9.603, 16.355], [0.865, 0.499, 19.977], [2.615, 9.886, 20.266], [4.364, 8.474, 19.784], [7.996, 6.149, 17.717], [9.618, 6.069, 21.79], [2.614, 3.262, 21.737], [7.865, 5.747, 19.981], [9.615, 8.509, 21.739], [4.363, 3.223, 19.781], [6.111, 3.261, 21.737], [6.114, 8.512, 21.742], [2.616, 0.822, 21.791], [5.99, 10.164, 18.057], [4.444, 10.343, 16.046], [9.903, 9.873, 12.028], [2.615, 4.634, 20.266], [9.615, 9.884, 20.269], [9.647, 4.899, 18.174], [4.386, 4.902, 16.346], [9.615, 3.261, 21.735], [6.114, 0.822, 21.796], [0.865, 3.224, 19.781], [9.565, 7.404, 18.057], [8.851, 7.062, 15.763], [2.616, 6.072, 21.793], [3.942, 7.851, 16.715], [7.864, 8.474, 19.784], [4.367, 0.498, 19.977], [7.755, 0.894, 17.402], [6.062, 7.083, 14.858], [4.364, 5.748, 19.978], [6.319, 7.355, 17.649], [6.114, 9.884, 20.271], [0.646, 10.282, 16.294], [0.866, 7.219, 21.364], [4.372, 1.081, 17.694], [7.876, 4.642, 16.347], [5.853, 8.781, 16.243], [7.864, 0.497, 19.982], [2.661, 5.465, 18.242], [4.365, 1.969, 21.364], [7.062, 1.739, 15.7], [7.865, 1.97, 21.366], [4.364, 7.219, 21.367], [6.113, 6.073, 21.791], [0.992, 4.744, 16.432], [2.48, 9.234, 16.235], [6.122, 2.151, 17.971], [9.615, 0.822, 21.791], [0.866, 1.971, 21.364], [9.56, 10.165, 18.192], [9.578, 2.056, 17.186], [0.773, 6.145, 17.792], [6.113, 4.635, 20.266], [2.399, 2.185, 17.512], [9.616, 4.635, 20.265], [2.452, 9.695, 14.345], [6.14, 4.913, 18.172], [1.107, 7.732, 16.546], [9.69, 8.728, 16.644], [0.868, 5.749, 19.974], [8.057, 5.692, 14.488], [2.611, 8.513, 21.736], [7.864, 3.223, 19.782], [2.694, 3.687, 16.162], [1.306, 0.99, 12.567], [0.776, 3.446, 12.932], [-0.044, 7.35, 11.883], [5.488, 1.046, 14.416], [3.27, 4.754, 11.186], [1.919, 2.998, 14.626], [9.733, 3.823, 16.205], [2.661, 10.215, 18.085], [4.484, 2.367, 15.917]]}, "notes_on_the_results": {"known_limit": "Where our DFT code holds a lanthanide's 4f shell in the core, it uses pslibrary's PAW files with an added f projector. That projector was set by agreement with VASP, so a repeat in VASP isn't wholly independent. "}, "run_times": ["melt and quench of 2 cells with the learned potential PET-MAD, 64 runs (153 atoms): 1,889 to 3,567 s each on 4 vCPUs (AMD EPYC, Intel Xeon).", "r²SCAN relaxation in our DFT code, 128 runs (153 atoms): 100 to 646 s each on 16 vCPUs (AMD EPYC, Intel Xeon).", "HSE06 single point in our DFT code, 4 runs (153 atoms): 414 to 759 s each on 16 vCPUs (AMD EPYC)."]}